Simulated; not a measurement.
{"material": "amorphous SiO₂/largely crystalline HfO₂ with an oxide layer of 75% Ta and 25% Ca", "family": "dipole layers between amorphous silica and largely crystalline hafnia", "design": {"dopant": "Ca", "codopant": "Ta", "share": 75}, "added_cations_1e14_per_cm2": {"Ca": 1.81, "Ta": 5.44}, "method": "Learned potentials made this structure. NEP89 quenched the two films, and PET-MAD relaxed them, and then, with every mass set to 25 u, melted the middle of the stack at 5000 K, held it at 3200 K for 4.5 ps, cooled it to 1400 K in 9 ps and then to 100 K, and relaxed it. r²SCAN at 500 eV (PAW, Γ point, dipole correction) then relaxed it for up to 12 steps, towards 0.12 eV/Å. Atoms tagged 0 stayed where the potentials put them, and those tagged 2 moved as one body. The undoped stacks' and crystalline oxides' values were calculated beforehand in the DFT code, with the same PAW files. A threshold shift is the vacuum step of a blank, which is the same stack with a layer of HfO₂, less this stack's.", "check_against_measurements": "This method missed its check: for six elements, differences between mean shifts were 0.32 V off, where 0.25 was allowed and predicting no change gives 0.44. That supports a large change's direction, and not its size. The other quantities are unchecked. No measured shift was compared for Ca.", "limits": "There is no silicon channel, gate metal or fixed charge, and the layer was put at the interface by hand. The potentials have no explicit long-range electrostatics. PET-MAD's energies favour large dipoles more than r²SCAN's do, so it probably exaggerates differences between layers. The slab's free faces can set its gap. The melt's height is fixed by an assumed volume for each oxide, which the added thickness mostly repeats.", "note": "This is one small glass. Its step scatters from glass to glass by 0.6 to 1.2 V, depending on the layer, so only the mean of many is a prediction. A state's shares are as the DFT code divides it among the atoms, and another division would give other shares.", "zero_of_the_shifts": "The blank only adds HfO₂ to HfO₂, which should shift nothing, yet its vacuum step lies 0.26 ± 0.05 V from that of the stack with no layer, for an unknown cause. So the zero of these shifts is unsure by about that much, and those from the blank were mostly more negative than the measured ones.", "threshold_shift_of_all_cells_V": {"mean": -0.268, "standard_error": 0.07, "cells": 128, "mean_from_the_stack_with_no_layer": -0.003}, "r2SCAN": {"vacuum_step_hafnia_less_silica_eV": -1.343, "slab_gap_eV": 3.406, "highest_filled_state_shares": {"Si": 0.0, "O": 0.95, "Hf": 0.04, "Ca": 0.0, "Ta": 0.0}, "lowest_empty_state_shares": {"Si": 0.0, "O": 0.31, "Hf": 0.06, "Ca": 0.0, "Ta": 0.62}, "threshold_shift_V": -0.574, "largest_force_left_eV_per_angstrom": 0.088, "dopants": {"Ca": {"effective_coordination_number": 3.7, "oxygen_bond_angstrom": 2.336, "share_of_its_oxygens_on_Si": 0.43, "share_of_its_oxygens_on_Hf": 0.57}, "Ta": {"effective_coordination_number": 5.41, "oxygen_bond_angstrom": 1.974, "share_of_its_oxygens_on_Si": 0.22, "share_of_its_oxygens_on_Hf": 0.59}}, "Si_O_Si_bridges": 43, "oxygens_on_one_Si": 10, "O_O_bonds": 0}, "structure_from_the_learned_potentials": {"cell_angstrom": [10.5, 10.5, 29.0], "elements": "Si Si O O Si O Si O O O O O Si O O O Si O O O O Si O O Si O O O O O Si O O O O O O Si O O Si O O O Si O O O O O O Si O Si O O O Si O Si Si O Si Si Si Si Si O Si O Si O O O O Hf O Hf O O Hf O O Hf Hf Hf O Hf Hf O Hf O O O O O O O O Hf Hf O O O Hf Hf O Hf O O O O O Hf O O Hf Hf O O O Hf O O O O O Hf O O O Hf Hf O O O O Hf Hf Hf O O O O O O O O O O Ca O Ta Ta O O O O Ca Ta Ta O Ta O O O O O Ta", "tags": "1110110010101001010011110011100110001110111001110010000001111010000001102221222211111211211112222121222122122211211222111121112111222122112121211111111111111111111111111", "positions_angstrom": [[0.432, 7.929, 10.687], [9.784, 4.171, 11.395], [9.579, 7.584, 9.832], [8.092, 8.083, 7.558], [0.135, 2.567, 8.86], [9.229, 8.62, 15.244], [3.524, 4.917, 7.583], [3.116, 3.634, 6.639], [2.848, 0.71, 10.284], [4.098, 6.416, 5.091], [5.934, 4.007, 13.094], [0.769, 2.7, 5.662], [9.174, 10.257, 15.25], [2.774, 8.664, 6.061], [2.64, 6.227, 7.224], [7.797, 1.673, 9.406], [5.498, 5.743, 5.724], [10.442, 3.705, 9.988], [1.29, 6.825, 5.136], [4.812, 10.078, 5.655], [4.794, 9.354, 10.174], [4.354, 4.388, 10.53], [0.349, 7.728, 12.312], [4.446, 2.954, 11.301], [6.309, 0.128, 5.85], [5.06, 5.32, 7.23], [5.143, 1.564, 13.655], [3.498, 5.277, 11.609], [3.513, 4.45, 9.139], [6.863, 2.955, 7.293], [2.055, 2.389, 6.618], [5.18, 1.47, 9.178], [0.992, 1.032, 12.051], [10.346, 6.828, 7.477], [1.585, 2.335, 8.177], [8.13, 5.674, 8.571], [4.313, 5.896, 14.772], [7.677, 0.816, 10.8], [6.749, 1.743, 11.73], [6.619, 6.899, 5.667], [9.982, 1.317, 12.592], [0.111, 1.136, 9.61], [6.737, 7.212, 10.304], [3.594, 10.123, 8.09], [2.75, 7.057, 5.83], [8.375, 5.013, 11.113], [5.904, 4.804, 10.144], [7.222, 9.815, 10.438], [6.418, 1.572, 5.09], [9.166, 7.465, 5.236], [9.007, 0.493, 11.614], [3.431, 10.082, 6.484], [10.021, 4.987, 5.725], [7.791, 7.989, 5.95], [2.642, 0.963, 6.12], [6.151, 4.342, 5.116], [6.517, 0.387, 7.434], [1.265, 0.446, 10.551], [0.963, 9.392, 10.333], [4.155, 0.196, 9.468], [5.538, 2.543, 12.435], [9.66, 3.036, 7.645], [7.284, 5.661, 10.042], [9.029, 7.041, 8.397], [10.364, 6.546, 5.866], [6.956, 3.012, 5.66], [6.589, 1.735, 8.32], [8.534, 3.008, 5.263], [9.867, 3.431, 6.071], [9.557, 2.89, 12.401], [6.15, 8.674, 10.778], [7.341, 9.453, 5.397], [5.886, 7.486, 23.904], [8.278, 9.234, 21.896], [3.078, 0.485, 23.851], [3.227, 5.842, 19.652], [5.557, 2.235, 22.093], [9.695, 0.482, 22.382], [5.885, 0.486, 23.904], [3.029, 9.236, 21.894], [8.01, 9.191, 19.652], [9.519, 2.648, 18.225], [1.775, 7.465, 19.547], [8.11, 5.658, 19.844], [7.903, 3.683, 17.053], [7.03, 9.234, 23.481], [9.548, 7.314, 20.291], [2.652, 2.506, 19.792], [4.444, 7.485, 22.377], [4.042, 4.018, 20.272], [8.247, 2.316, 19.834], [6.982, 0.661, 19.958], [4.722, 0.647, 16.44], [5.557, 5.734, 22.092], [3.028, 2.236, 21.895], [0.636, 0.482, 23.907], [3.028, 5.738, 21.895], [7.202, 3.2, 15.166], [8.326, 3.986, 23.856], [5.584, 0.536, 18.51], [1.782, 5.732, 23.482], [5.885, 3.986, 23.906], [0.306, 9.234, 22.094], [9.72, 4.069, 16.147], [7.031, 5.734, 23.482], [1.781, 2.233, 23.482], [2.427, 0.783, 15.738], [7.03, 2.234, 23.482], [0.636, 3.983, 23.91], [3.077, 3.985, 23.85], [4.167, 7.551, 20.281], [1.629, 4.292, 19.292], [8.278, 2.236, 21.898], [0.202, 0.509, 18.334], [9.446, 5.509, 18.332], [3.078, 7.486, 23.853], [9.694, 7.483, 22.382], [4.445, 3.986, 22.378], [3.639, 5.916, 17.732], [9.828, 0.421, 16.564], [1.457, 2.22, 17.827], [0.095, 7.299, 18.576], [0.306, 5.733, 22.095], [1.763, 9.643, 17.811], [3.961, 2.177, 18.258], [1.748, 0.604, 19.869], [0.305, 2.233, 22.097], [2.626, 6.035, 15.996], [9.509, 0.592, 20.045], [6.887, 5.358, 16.442], [0.638, 7.483, 23.907], [1.782, 9.232, 23.481], [9.694, 3.983, 22.383], [4.212, 9.358, 18.098], [8.327, 7.485, 23.856], [8.327, 0.484, 23.854], [7.185, 7.37, 19.415], [2.946, 9.308, 19.758], [4.445, 0.486, 22.379], [6.216, 1.432, 15.347], [5.556, 9.236, 22.091], [4.319, 0.364, 20.201], [8.278, 5.737, 21.897], [6.832, 1.924, 17.412], [2.526, 8.055, 15.813], [6.884, 9.582, 18.006], [6.588, 6.532, 14.126], [7.534, 10.495, 15.185], [9.335, 3.961, 20.429], [3.316, 7.613, 12.881], [9.97, 6.814, 14.123], [4.941, 8.768, 15.224], [4.958, 7.632, 13.764], [5.948, 4.798, 14.843], [9.815, 0.663, 14.045], [4.611, 3.33, 15.687], [0.914, 6.03, 17.122], [7.199, 3.986, 19.035], [7.072, 8.184, 16.291], [1.98, 6.258, 12.252], [0.447, 4.056, 17.559], [5.89, 8.524, 12.384], [3.188, 2.358, 16.523], [1.639, 6.863, 10.432], [2.059, 3.941, 16.247], [0.362, 5.091, 12.152], [1.599, 6.037, 14.163], [9.66, 9.058, 18.411], [3.207, 9.636, 16.479]]}, "structure_after_r2SCAN": {"cell_angstrom": [10.5, 10.5, 29.0], "elements": "Si Si O O Si O Si O O O O O Si O O O Si O O O O Si O O Si O O O O O Si O O O O O O Si O O Si O O O Si O O O O O O Si O Si O O O Si O Si Si O Si Si Si Si Si O Si O Si O O O O Hf O Hf O O Hf O O Hf Hf Hf O Hf Hf O Hf O O O O O O O O Hf Hf O O O Hf Hf O Hf O O O O O Hf O O Hf Hf O O O Hf O O O O O Hf O O O Hf Hf O O O O Hf Hf Hf O O O O O O O O O O Ca O Ta Ta O O O O Ca Ta Ta O Ta O O O O O Ta", "tags": "1110110010101001010011110011100110001110111001110010000001111010000001102221222211111211211112222121222122122211211222111121112111222122112121211111111111111111111111111", "positions_angstrom": [[0.422, 8.017, 10.645], [9.823, 4.271, 11.36], [9.574, 7.61, 9.819], [8.092, 8.083, 7.558], [0.151, 2.642, 8.864], [9.212, 8.859, 15.332], [3.524, 4.917, 7.583], [3.116, 3.634, 6.639], [2.857, 0.74, 10.28], [4.098, 6.416, 5.091], [5.93, 4.155, 13.032], [0.769, 2.7, 5.662], [9.155, 10.495, 15.27], [2.774, 8.664, 6.061], [2.64, 6.227, 7.224], [7.804, 1.721, 9.396], [5.498, 5.743, 5.724], [10.477, 3.835, 9.937], [1.29, 6.825, 5.136], [4.812, 10.078, 5.655], [4.811, 9.385, 10.146], [4.341, 4.474, 10.536], [0.335, 7.843, 12.268], [4.42, 3.036, 11.296], [6.309, 0.128, 5.85], [5.06, 5.32, 7.23], [5.17, 1.732, 13.662], [3.501, 5.387, 11.608], [3.499, 4.492, 9.147], [6.863, 2.955, 7.293], [2.055, 2.389, 6.618], [5.179, 1.492, 9.17], [1.009, 1.045, 12.062], [10.346, 6.828, 7.477], [1.585, 2.335, 8.177], [8.13, 5.674, 8.571], [4.299, 6.16, 14.761], [7.676, 0.892, 10.801], [6.742, 1.846, 11.701], [6.619, 6.899, 5.667], [10.006, 1.4, 12.565], [0.101, 1.256, 9.68], [6.758, 7.276, 10.315], [3.594, 10.123, 8.09], [2.75, 7.057, 5.83], [8.393, 5.083, 11.108], [5.894, 4.88, 10.152], [7.243, 9.894, 10.395], [6.418, 1.572, 5.09], [9.166, 7.465, 5.236], [8.983, 0.563, 11.65], [3.431, 10.082, 6.484], [10.021, 4.987, 5.725], [7.791, 7.989, 5.95], [2.642, 0.963, 6.12], [6.151, 4.342, 5.116], [6.517, 0.387, 7.434], [1.273, 0.508, 10.547], [0.918, 9.478, 10.253], [4.156, 0.219, 9.456], [5.546, 2.671, 12.41], [9.66, 3.036, 7.645], [7.285, 5.713, 10.045], [9.029, 7.041, 8.397], [10.364, 6.546, 5.866], [6.956, 3.012, 5.66], [6.589, 1.735, 8.32], [8.534, 3.008, 5.263], [9.867, 3.431, 6.071], [9.613, 2.97, 12.334], [6.182, 8.752, 10.757], [7.341, 9.453, 5.397], [5.79, 7.859, 23.85], [8.182, 9.608, 21.843], [2.983, 0.858, 23.798], [3.153, 6.206, 19.6], [5.461, 2.609, 22.039], [9.599, 0.855, 22.328], [5.79, 0.859, 23.851], [2.933, 9.61, 21.841], [7.956, 9.574, 19.611], [9.502, 3.002, 18.184], [1.701, 7.815, 19.451], [8.045, 6.017, 19.782], [7.885, 4.037, 16.999], [6.934, 9.608, 23.428], [9.498, 7.642, 20.232], [2.599, 2.86, 19.731], [4.348, 7.859, 22.324], [3.961, 4.378, 20.217], [8.179, 2.682, 19.776], [6.904, 1.029, 19.938], [4.69, 0.963, 16.416], [5.461, 6.108, 22.038], [2.932, 2.61, 21.841], [0.541, 0.855, 23.854], [2.932, 6.112, 21.842], [7.216, 3.471, 15.132], [8.231, 4.36, 23.802], [5.526, 0.893, 18.484], [1.686, 6.106, 23.429], [5.79, 4.36, 23.852], [0.211, 9.607, 22.041], [9.702, 4.417, 16.071], [6.935, 6.108, 23.429], [1.686, 2.606, 23.429], [2.417, 1.102, 15.65], [6.935, 2.608, 23.429], [0.54, 4.357, 23.857], [2.981, 4.358, 23.797], [4.08, 7.919, 20.225], [1.562, 4.649, 19.22], [8.182, 2.61, 21.844], [0.148, 0.872, 18.307], [9.357, 5.862, 18.238], [2.982, 7.859, 23.8], [9.598, 7.856, 22.329], [4.349, 4.36, 22.324], [3.613, 6.267, 17.696], [9.775, 0.751, 16.546], [1.428, 2.557, 17.748], [0.012, 7.642, 18.502], [0.21, 6.106, 22.042], [1.731, 10.016, 17.754], [3.921, 2.535, 18.197], [1.672, 0.968, 19.823], [0.21, 2.607, 22.044], [2.606, 6.369, 15.963], [9.429, 0.96, 20.005], [6.841, 5.653, 16.354], [0.542, 7.856, 23.854], [1.687, 9.605, 23.428], [9.598, 4.356, 22.33], [4.167, 9.682, 18.053], [8.231, 7.859, 23.803], [8.231, 0.857, 23.801], [7.141, 7.74, 19.337], [2.883, 9.657, 19.694], [4.35, 0.86, 22.326], [6.227, 1.704, 15.354], [5.46, 9.609, 22.038], [4.228, 0.738, 20.145], [8.182, 6.111, 21.844], [6.806, 2.263, 17.397], [2.46, 8.39, 15.744], [6.835, 9.95, 17.978], [6.548, 6.724, 13.993], [7.521, 10.743, 15.184], [9.251, 4.33, 20.371], [3.32, 7.786, 12.808], [9.964, 7.067, 14.156], [4.924, 9.023, 15.192], [4.934, 7.868, 13.726], [5.928, 5.029, 14.748], [9.845, 0.811, 14.042], [4.604, 3.607, 15.602], [0.877, 6.37, 17.058], [7.145, 4.345, 18.969], [7.008, 8.477, 16.328], [1.984, 6.394, 12.228], [0.43, 4.388, 17.48], [5.928, 8.718, 12.366], [3.166, 2.668, 16.455], [1.655, 6.98, 10.408], [2.056, 4.28, 16.202], [0.408, 5.182, 12.118], [1.571, 6.279, 14.143], [9.626, 9.427, 18.401], [3.17, 9.956, 16.425]]}, "run_times": ["melt and quench of 2 cells with the learned potential PET-MAD, 64 runs (169 atoms): 2,121 to 4,996 s each on 4 vCPUs (AMD EPYC, Intel Xeon).", "r²SCAN relaxation, 128 runs (169 atoms): 104 to 1,045 s each on 16 vCPUs (AMD EPYC, Intel Xeon).", "HSE06 single point, 4 runs (169 atoms): 406 to 755 s each on 16 vCPUs (AMD EPYC)."]}